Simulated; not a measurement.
{"formula": "Sc3InS6", "space_group": "R3", "property": "point defect", "of": {"defect": "Cr on Sc's site", "site": ["Sc", "3a", 0, 0, 0.1958]}, "method": {"name": "HSE06 supercell at one k-point, with the atoms held where r²SCAN left them after a search in PBEsol, and corrected for its size", "program": "VASP 6.6.1, with our DFT code for the band gap and the permittivities, and pydefect 0.10.1 for the correction", "known_error": "Twelve levels of V to Ni in five semiconductors, none an oxide or halide, lay 0.2 eV too near the valence band on average and up to 0.75."}, "notes": ["VASP then ran HSE06 on five of the defect's structures and on the perfect cell, with the atoms held. Those are the states that were stable in r²SCAN or might become so, with any other spin that lay lowest in PBEsol but that neither of the two could hold, and the hybrid hasn't tested any other charge. The valence-band top is the perfect cell's highest level, moved by r²SCAN's step from its k-point to the true top, and the gap of 2.4 eV is HSE06's by our DFT code.", "Where Cr has a partly filled d or f shell, its levels are less sure, since its structures and spins come from semilocal functionals, and a hybrid too can misplace such a shell.", "Only the nearest neighbours are listed, so longer bonds may be left out.", "The remaining notes are on the crystal's structure and ground state.", "The gap in r²SCAN is typically 20 to 30% too narrow, by our tests."], "caution": "Some of these results are doubtful; see the notes after them.", "structure": {"cell": {"a": 6.495, "c": 17.626}, "sites": [["Sc", "3a", 0, 0, 0], ["Sc", "3a", 0, 0, 0.1958], ["Sc", "3a", 0, 0, 0.5049], ["In", "3a", 0, 0, 0.7017], ["S", "9b", 0.0015, 0.69, 0.5972], ["S", "9b", 0.0107, 0.3102, 0.0975]], "relaxed_in": "r²SCAN", "starting_structure": "a calculated one from the Alexandria database"}, "values": {"host_band_gap_eV": 2.4, "stable_charges": [0, -1], "transition_levels": [{"charges": "0/-1", "above_valence_band_eV": 2.0, "below_conduction_band_eV": 0.4}]}, "ground_state": {"method": "r²SCAN", "program": "our DFT code", "energy_above_hull_meV_per_atom": 45, "magnetic_order": "none"}, "notes_on_the_results": {"notes": ["Charges from +3 to −3 were calculated, in a supercell of 50 atoms whose images lie 9.5 Å apart. There, at one mean-value k-point, away from Γ, VASP relaxed 41 defect structures with PBEsol, and then, with r²SCAN, the best at each charge that the defect held. A relaxation stops, often at its first step in the second functional, once it is predicted to gain under 4 meV more in the first or 8 meV in the second, and that gain is counted. One that runs out of steps may have up to 50 meV left. The size correction (after Kumagai and Oba) uses a static permittivity of 20 to 23 by axis. Of three sites it is on the one that is lowest at a charge of +3, by 0.15 and 0.25 eV in PBEsol. Its other charges were started only there, and on another site its levels may differ.", "As the Fermi level rises through the gap, the defect's charge goes from 0 to −1. (0/−1) lies 2.00 eV above the valence-band top and 0.40 eV below the conduction-band bottom. No positive state was found to be stable in the gap (though the crossing (+1/0) lies only 0.02 eV inside the valence band).", "Counting from the valence-band top, the study from r²SCAN's energies, in the same gap, has (+2/+1) at 0.10 eV; (+1/0) at 0.24 eV; (0/−1) at 2.11 eV.", "At a charge of 0, with three unpaired electrons and 92% of the atoms' spin on one Cr, it has 6 S at 2.46 to 2.49 Å, where Sc had 6 S at 2.55 to 2.63 Å. At a charge of −1, with four unpaired electrons and 93% of the atoms' spin on one Cr, it has 6 S at 2.48 to 2.60 Å, where Sc had 6 S at 2.55 to 2.63 Å.", "In HSE06 some of the charge is in a band at a charge of −3, so that state is left out.", "At a charge of +2, HSE06 leaves a force of 0.9 eV/Å, net of any in the perfect cell, on an atom of a localised state that misses being stable by 0.03 eV, so that state might gain up to some tenths of an eV by relaxing.", "HSE06 often makes so wide a gap too narrow, by a few tenths of an eV or, in the widest, by over 2 eV, so levels may lie further from one edge or both than is given, and one just inside the true gap may be missed."]}, "run_times": {"this_property": ["Our DFT code, r²SCAN single point (10 atoms, 50 k-points): 7 s on 4 vCPUs (Intel Xeon 6975P-C).", "Our DFT code, HSE06 single point with band energies (10 atoms, 50 k-points, bands at 2 k-points): 57 s on 16 vCPUs (AMD EPYC).", "Our DFT code, r²SCAN single point with band energies (10 atoms, 98 k-points, bands at 4 k-points): 12 s on 4 vCPUs (Intel Xeon Platinum 8259CL).", "Our DFT code, r²SCAN DFPT Γ-point phonons, permittivity and Born charges with their ground state (10 atoms, 81 k-points, further k-points of its own for the field's response): 5 s on one H100 GPU.", "pydefect, finite-size charge corrections, 47 runs: 2 to 3 s each on 4 vCPUs (AMD EPYC), summing to 1.8 min.", "Its runs, timed or not, include those on the perfect crystal, and the semilocal search for the defect's structures."]}}